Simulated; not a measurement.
{"film": "amorphous Ta₂O₅", "guest": "Nb", "charge": "+5", "method": "Plane-wave PAW DFT in our DFT code, at Γ, in fixed periodic cells with one added atom of the guest. Many starts were proposed by a learned potential, and r²SCAN found every structure here, with a cutoff of 330 eV, coarse grids and a held total spin. Energies are single points at those structures, with a free spin and the program's search for lower electronic states, in r²SCAN, r²SCAN+rVV10 and PBEsol at 570 eV, and in HSE06 and DD-PBE0 at 510 eV. (The cutoffs are smooth, and the program's warnings quote their upper ends, 10% higher.) Another method may prefer another site, spin or path than r²SCAN's. DD-PBE0 is PBE0 with 1/ε∞ of exact exchange, here 0.23. A full shell with a wide gap was tested for a magnetic state only in r²SCAN. There is no spin–orbit coupling, and no thermal or zero-point term. A cell's highest filled and lowest empty Kohn–Sham levels are given where they lie at the guest, shifted for its images, which can put them outside the gap.", "cells": "The film is modelled by 6 periodic cells, with no surface, which were chosen from 8 for a low energy and a wide gap. First the learned potential PET-MAD-S 1.6 quenched them from the melt at a median rate of about 70 K/ps, with springs to keep hot anions from pairing. r²SCAN, in an earlier build of our DFT code, then aged each by keeping whichever of over 100 local disturbances lowered it, and r²SCAN+rVV10 relaxed it to zero stress. This record uses 3 of them.", "check_against_measurements": "This film and charge haven't been checked. In the method's main check, which it missed, singly charged ions' barriers in SiO₂ and As₂Se₃ were about a quarter too low. Six looser comparisons were from 56% too low to 31% too high, and four disputed or doubtful measurements were missed by factors of 2 to 9.", "known_errors": "Cells' barriers scatter by a median 21% of their mean. A missed chain leaves a barrier too high, and a missed site too low. Searched twice as hard from another seed, 11 barriers under 2.8 eV moved by a mean of 7% (37% at worst). Higher ones are usually too high: 11 moved by a mean of 12% (39% at worst), mostly downwards. The RPA, at r²SCAN's structures, differed from 113 full shells' barriers by a mean of 4%, and VASP's r²SCAN from 14 barriers by 1%. In cells four times as large, 9 barriers at charge +1 moved by a mean of 1.4%, and 3 other saddles weren't found again. Real films have rarer and deeper traps, and other defects, than a few small cells do.", "film_alone": {"atoms_in_a_cell": {"O": 75, "Ta": 30}, "density_g_per_cm3": 7.82, "r²SCAN_permittivity_at_Γ_as_a_median_of_three_cells": {"static": 22.33, "optical": 4.35}, "gap_at_Γ_eV": {"r²SCAN": 3.74, "r²SCAN+rVV10": 3.73, "PBEsol": 3.27, "HSE06": 4.81, "DD-PBE0": 5.39}}, "definitions": "A cell's barrier is the highest top on the lowest chain of hops found that takes the guest from its lowest site to a site at least 10 Å away, and counts from the lowest site. The search, in r²SCAN, pulled the guest from the low sites in many directions, ran elastic bands between some of them, converged the saddles that mattered, and relaxed to both sides of each. The other methods were run only at the first site and r²SCAN's one or two highest tops, so they can miss their own highest. It's that atom's own barrier, with no field and no other defect. The charge is the whole cell's, and the barrier has no correction for its images. The film's strain energy is that of its atoms as they stand, with the guest taken away, over the untouched film. Its lasting change compares the last site with the first, each emptied and relaxed. Two of the film's atoms count as bonded up to 0.33 Å over their covalent radii's sum, unless both are Si, Ge, B or P and they share two or more N, O or C neighbours. A bond is listed as broken or made only if their distance also changes by over 0.5 Å, and a metal's contacts with metals, Si or Ge aren't listed.", "this_charge's_mean_energy_over_the_stablest_at_mid-gap_eV": {"r²SCAN": 0.0, "HSE06": 0.0}, "mean_barrier_eV": {"r²SCAN": 4.67, "r²SCAN+rVV10": 4.66, "PBEsol": 4.41, "HSE06": 4.77, "DD-PBE0": 4.76}, "methods_spread_percent_of_r²SCAN's": 8, "methods_agree_on_the_cells'_order": true, "rates": {"about": "log₁₀ of the rate a second of such a move, from each method's mean barrier, with an assumed prefactor of 10¹³ a second, no field, and the film and the charge unchanged. An error of 0.2 eV is 1.5 powers of ten at 400 °C.", "100 °C": {"r²SCAN": -50.1, "r²SCAN+rVV10": -49.9, "PBEsol": -46.6, "HSE06": -51.4, "DD-PBE0": -51.3, "r²SCAN's_slowest_and_fastest_cells": [-66.3, -40.9]}, "400 °C": {"r²SCAN": -22.0, "r²SCAN+rVV10": -21.9, "PBEsol": -20.0, "HSE06": -22.7, "DD-PBE0": -22.6, "r²SCAN's_slowest_and_fastest_cells": [-30.9, -16.9]}}, "by_cell": {"cell 1": {"search": "9 paths that a learned potential proposed, 251 pulls and 9 bands met 238 sites and 49 converged saddles, in 16,806 force calls, of which the last 5,178 gained little or nothing.", "barrier_eV": {"r²SCAN": 4.16, "r²SCAN+rVV10": 4.18, "PBEsol": 4.11, "HSE06": 4.1, "DD-PBE0": 4.11}, "r²SCAN": {"lowest_site": {"film's_bonds_changed": {"broken": {"Ta–O": 6}, "made": {"Ta–O": 8}}, "neighbours_Å": "O 1.79, O 1.86, O 2.05, O 2.08, O 2.14, O 2.60", "guest's_Bader_charge_e": 2.85, "cell's_moment_μB": 0, "lowest_empty_level": {"over_the_film's_valence_edge_eV": 2.94, "share_on_the_guest": 0.44}, "film's_strain_energy_eV": 10.98}, "highest_top": {"distance_from_the_lowest_site_Å": 1.7, "film's_bonds_changed_since_then": {"broken": {"Ta–O": 5}, "made": {"Ta–O": 3}}, "neighbours_Å": "O 1.67, O 1.98, O 2.01, O 2.02, O 2.34", "guest's_Bader_charge_e": 2.69, "cell's_moment_μB": 0, "lowest_empty_level": {"over_the_film's_valence_edge_eV": 2.95, "share_on_the_guest": 0.33}, "film's_strain_energy_eV": 14.95}, "hops": [{"top_is": "the highest point of a pull or a band, as no saddle converged", "neighbours_at_the_top_Å": "O 1.67, O 1.98, O 2.01, O 2.02, O 2.34", "neighbours_there_Å": "O 1.75, O 1.82, O 2.02, O 2.12, O 2.18", "guest_moves_Å": 0.6, "film's_largest_move_Å": 2.1}, {"neighbours_at_the_top_Å": "O 1.75, O 1.82, O 2.02, O 2.17, O 2.29", "neighbours_there_Å": "O 1.81, O 1.89, O 2.02, O 2.05, O 2.17, O 2.34, O 2.41", "guest_moves_Å": 2.5, "film's_largest_move_Å": 0.6, "lesser_sites_passed": 1}, {"neighbours_there_Å": "O 1.79, O 1.82, O 1.96, O 2.02, O 2.13, O 2.61", "guest_moves_Å": 2.9, "film's_largest_move_Å": 2.7, "lesser_sites_passed": 7}, {"neighbours_at_the_top_Å": "O 1.82, O 1.86, O 1.98, O 2.01, O 2.12, O 2.87", "neighbours_there_Å": "O 1.87, O 1.88, O 1.89, O 2.02, O 2.07", "guest_moves_Å": 2.7, "film's_largest_move_Å": 0.8}, {"neighbours_at_the_top_Å": "O 1.83, O 1.92, O 1.98, O 2.10, O 2.12, O 2.65", "guest_moves_Å": 6.7, "film's_largest_move_Å": 1.1, "lesser_sites_passed": 7}, {"neighbours_at_the_top_Å": "O 1.90, O 1.90, O 2.01, O 2.05, O 2.12, O 2.26, O 2.72", "guest_moves_Å": 2.9, "film's_largest_move_Å": 2.5, "lesser_sites_passed": 1}], "film's_bonds_changed_at_the_end": {"broken": {"Ta–O": 11}, "made": {"Ta–O": 12}}, "lasting_change_in_the_film_eV": -0.09}}, "cell 2": {"search": "17 paths that a learned potential proposed, 590 pulls and 34 bands met 450 sites and 99 converged saddles, in 38,941 force calls, of which the last 5,981 gained little or nothing. It had gone on from a lower site that was found after it first ended.", "barrier_eV": {"r²SCAN": 3.99, "r²SCAN+rVV10": 3.99, "PBEsol": 3.63, "HSE06": 3.98, "DD-PBE0": 4.0}, "r²SCAN": {"lowest_site": {"film's_bonds_changed": {"broken": {"Ta–O": 14}, "made": {"Ta–O": 16}}, "neighbours_Å": "O 1.80, O 1.91, O 1.93, O 1.98, O 2.16", "cell's_moment_μB": 0, "film's_strain_energy_eV": 11.84, "atoms_within_3.6_Å_of_the_guest_xyz": "O 0.07 -1.26 1.29; O -0.99 1.29 1.01; O 1.67 0.95 -0.14; O -1.60 -0.56 -1.02; O 0.90 -1.48 -1.29; O 2.55 -0.68 1.66; O 0.27 3.14 -0.37; Ta -0.82 -2.22 -2.18; O -0.29 -0.62 -3.29; O 0.04 2.06 -2.71; O -3.30 0.30 1.05; Ta 1.75 -2.30 2.06; Ta -0.43 3.24 1.48"}, "highest_top": {"distance_from_the_lowest_site_Å": 4.5, "film's_bonds_changed_since_then": {"broken": {"Ta–O": 10}, "made": {"Ta–O": 11}}, "neighbours_Å": "O 1.80, O 1.86, O 1.98, O 2.03, O 2.06", "guest's_Bader_charge_e": 2.84, "cell's_moment_μB": 0, "lowest_empty_level": {"over_the_film's_valence_edge_eV": 2.23, "share_on_the_guest": 0.47}, "film's_strain_energy_eV": 11.44}, "hops": [{"top_is": "the highest point of a pull or a band, as no saddle converged", "neighbours_there_Å": "O 1.88, O 1.93, O 2.02, O 2.06, O 2.08, O 2.19, O 2.22", "guest_moves_Å": 3.3, "film's_largest_move_Å": 3.8, "lesser_sites_passed": 5}, {"top_is": "the highest point of a pull or a band, as no saddle converged", "neighbours_at_the_top_Å": "O 1.88, O 1.97, O 2.02, O 2.03, O 2.13, O 2.19, O 2.19", "neighbours_there_Å": "O 1.84, O 1.96, O 1.98, O 2.02, O 2.18, O 2.21, O 2.42", "guest_moves_Å": 1.3, "film's_largest_move_Å": 2.0, "lesser_sites_passed": 1}, {"neighbours_at_the_top_Å": "O 1.80, O 1.86, O 1.98, O 2.03, O 2.06", "neighbours_there_Å": "O 1.89, O 1.91, O 2.00, O 2.01, O 2.09, O 2.12, O 2.76", "guest_moves_Å": 2.1, "film's_largest_move_Å": 1.3, "lesser_sites_passed": 3}, {"neighbours_at_the_top_Å": "O 1.89, O 1.91, O 2.01, O 2.08, O 2.13, O 2.30, O 2.52, O 2.88", "neighbours_there_Å": "O 1.80, O 2.02, O 2.04, O 2.05, O 2.10, O 2.17, O 2.25", "guest_moves_Å": 2.4, "film's_largest_move_Å": 1.6, "lesser_sites_passed": 8}, {"top_is": "the highest point of a pull or a band, as no saddle converged", "neighbours_there_Å": "O 1.88, O 1.89, O 1.94, O 1.94, O 2.06, O 2.28", "guest_moves_Å": 1.3, "film's_largest_move_Å": 1.3}, {"guest_moves_Å": 3.3, "film's_largest_move_Å": 2.2, "lesser_sites_passed": 3}], "film's_bonds_changed_at_the_end": {"broken": {"Ta–O": 18}, "made": {"Ta–O": 16}}, "lasting_change_in_the_film_eV": 1.32}}, "cell 3": {"search": "4 paths that a learned potential proposed, 355 pulls and 13 bands met 302 sites and 40 converged saddles, in 22,728 force calls, of which the last 5,089 gained little or nothing. It had gone on from a lower site that was found after it first ended.", "barrier_eV": {"r²SCAN+rVV10": 5.8, "PBEsol": 5.5, "HSE06": 6.23, "DD-PBE0": 6.18}, "r²SCAN": {"lowest_site": {"film's_bonds_changed": {"broken": {"Ta–O": 13}, "made": {"Ta–O": 17}}, "guest's_Bader_charge_e": 2.87, "cell's_moment_μB": 0, "film's_strain_energy_eV": 10.28}, "highest_top": {"distance_from_the_lowest_site_Å": 8.4, "film's_bonds_changed_since_then": {"broken": {"Ta–O": 20}, "made": {"Ta–O": 19}}, "neighbours_Å": "O 1.84, O 1.89, O 1.96, O 2.00, O 2.09, O 2.41", "guest's_Bader_charge_e": 2.86, "cell's_moment_μB": 0, "lowest_empty_level": {"over_the_film's_valence_edge_eV": 2.54, "share_on_the_guest": 0.45}, "film's_strain_energy_eV": 15.07}, "hops": [{"top_is": "the highest point of a pull or a band, as no saddle converged", "neighbours_at_the_top_Å": "O 1.83, O 1.88, O 1.93, O 1.98, O 2.33", "next_site_eV": 1.81, "neighbours_there_Å": "O 1.88, O 1.89, O 1.99, O 2.04, O 2.06, O 2.09", "guest_moves_Å": 0.4, "film's_largest_move_Å": 2.5, "lesser_sites_passed": 1}, {"top_eV": 4.41, "top_is": "the highest point of a pull or a band, as no saddle converged", "neighbours_at_the_top_Å": "O 1.76, O 1.88, O 1.95, O 2.04, O 2.06", "next_site_eV": 1.23, "neighbours_there_Å": "O 1.85, O 1.85, O 1.89, O 1.99, O 2.04", "guest_moves_Å": 0.4, "film's_largest_move_Å": 2.2}, {"top_eV": 5.5, "top_is": "the highest point of a pull or a band, as no saddle converged", "neighbours_at_the_top_Å": "O 1.79, O 1.86, O 1.92, O 2.05, O 2.39, O 2.63, O 2.76", "next_site_eV": 3.22, "neighbours_there_Å": "O 1.97, O 1.97, O 2.02, O 2.03, O 2.10, O 2.16, O 2.33, O 2.58", "guest_moves_Å": 4.7, "film's_largest_move_Å": 3.5, "lesser_sites_passed": 5}, {"top_eV": 5.7, "neighbours_at_the_top_Å": "O 1.82, O 1.84, O 1.96, O 1.97, O 2.13, O 2.71, O 2.72", "next_site_eV": 3.76, "neighbours_there_Å": "O 1.94, O 1.95, O 1.97, O 2.00, O 2.08, O 2.19, O 2.31", "guest_moves_Å": 2.5, "film's_largest_move_Å": 2.4, "lesser_sites_passed": 1}, {"neighbours_at_the_top_Å": "O 1.84, O 1.89, O 1.96, O 2.00, O 2.09, O 2.41", "next_site_eV": 3.83, "neighbours_there_Å": "O 1.91, O 1.94, O 1.94, O 1.95, O 1.99, O 2.85, O 2.90", "guest_moves_Å": 3.6, "film's_largest_move_Å": 1.3, "lesser_sites_passed": 4}, {"top_eV": 5.67, "neighbours_at_the_top_Å": "O 1.85, O 1.89, O 2.04, O 2.13, O 2.14, O 2.30", "next_site_eV": 4.02, "neighbours_there_Å": "O 1.83, O 1.85, O 2.02, O 2.03, O 2.19, O 2.26", "guest_moves_Å": 3.0, "film's_largest_move_Å": 2.5, "lesser_sites_passed": 8}], "film's_bonds_changed_at_the_end": {"broken": {"Ta–O": 22}, "made": {"Ta–O": 20}}, "lasting_change_in_the_film_eV": -0.14}}}, "doubts": ["Some of these results are doubtful; see the notes after them."], "notes_on_the_results": {"doubts": ["The highest top in cell 1 is the highest point of a pull or a band, as no saddle converged, so it's rough, and more often too high than too low.", "In cell 2 the guest leaves the film damaged, so a lower way probably exists, which may be a collective one."]}, "run_times": ["further relaxations at one charge, in r²SCAN at the searches' cutoff, in our DFT code, 3 runs (106 atoms): 83 to 89 s each on one H100.", "a stretch of the search for hops, in r²SCAN at the searches' cutoff, in our DFT code, 12 runs (106 atoms): 298 to 1,185 s each on one H100.", "searches for saddles and their ends with a learned potential, and not DFT, 10 runs (106 atoms): 668 to 856 s each on one shared H100.", "saddles from proposed paths, in r²SCAN at the searches' cutoff, in our DFT code, 4 runs (106 atoms): 102 to 282 s each on one H100.", "bands that could complete a lower chain, in r²SCAN at the searches' cutoff, in our DFT code, 3 runs (106 atoms): 31 to 64 s each on one H100.", "single points in r²SCAN, with the search for lower states, in our DFT code, 14 runs (105 to 106 atoms): 243 to 1,436 s each on 8 vCPUs (AMD EPYC 9755).", "single points in r²SCAN, then r²SCAN+rVV10, then PBEsol, with the search for lower states, in our DFT code, 8 runs (106 atoms): 203 to 343 s each on 8 vCPUs (AMD EPYC 9755).", "single points in HSE06, then DD-PBE0, with the search for lower states, in our DFT code, 8 runs (106 atoms): 16 to 25 s each on one H100.", "relaxations of the film with the guest taken out, in r²SCAN at the searches' cutoff, in our DFT code, 5 runs (105 atoms): 228 to 1,012 s each on 4 vCPUs (AMD EPYC 9755)."]}